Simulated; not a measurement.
{"formula": "Sc5CuZn4", "space_group": "P4/mmm", "property": "Bader charges", "method": {"name": "r²SCAN, with Bader's analysis of the density", "program": "our DFT code", "known_error": "In our tests on over 100 crystals, our DFT code's and VASP's mean charges of an element differed by 0.01 e in the median, and by about 0.3 e at most, in perchlorates, where our DFT code's match a calculation with all the electrons."}, "notes": ["A Bader charge is not an oxidation state: in a salt it's usually smaller, and in an alloy it also counts how the atoms share the space.", "Our own script averages the atoms' charges, and gives any maximum of the density on a bond between two like atoms of a non-metal or metalloid to those atoms.", "Electrons between the atoms, as in an electride, count as an atom's unless the density has a maximum there."], "values": {"mean_charges_e": {"Sc": 1.46, "Cu": -1.58, "Zn": -1.43}, "mean_basin_volumes_Å3": {"Sc": 12.1, "Cu": 23.3, "Zn": 24.4}}, "structure": {"cell": {"a": 3.304, "c": 16.643}, "sites": [["Sc", "1a", 0, 0, 0], ["Sc", "2g", 0, 0, 0.2023], ["Sc", "2g", 0, 0, 0.4051], ["Cu", "1d", 0.5, 0.5, 0.5], ["Zn", "2h", 0.5, 0.5, 0.1014], ["Zn", "2h", 0.5, 0.5, 0.3027]], "relaxed_in": "r²SCAN", "starting_structure": "a calculated one from the Alexandria database"}, "ground_state": {"method": "r²SCAN", "program": "our DFT code", "energy_above_hull_meV_per_atom": 1, "magnetic_order": "none"}, "run_times": {"this_property": ["Our DFT code, r²SCAN single point with Bader charges (10 atoms, 484 k-points): 25 s on 4 vCPUs (AMD EPYC)."]}}